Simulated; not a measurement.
{"formula": "Pb2SnS3", "space_group": "Imm2", "property": "Mössbauer parameters", "of": {"nucleus": "119Sn"}, "method": {"name": "r²SCAN+rVV10", "program": "dft", "known_error": "In our tests its isomer shifts missed 27 measured ones by 0.12 mm/s on average, and its splittings were typically a quarter off, and too large for tin(II)."}, "notes": ["The parameters are for atoms at rest. Velocities are for the γ ray of 23.87 keV. The splitting has the sign of eQVzz, for the excited level's tabulated quadrupole moment Q of −132 mb (Stone, IAEA, INDC(NDS)-0833, 2021).", "The isomer shift is against CaSnO₃ or SnO₂, from the density at the nucleus by a straight line that is fitted to the measured shifts of 27 sites. How well it ranks similar crystals hasn't been tested.", "Spin–orbit coupling is left out, which can move the gradients at and beside Pb and Sn. In our tests it moved some heavy elements' by next to nothing, and Bi's in Bi₂Se₃ by over half.", "Where the asymmetry is near 1, the signs and Vzz's axis say little.", "The remaining notes are on the crystal's structure and ground state.", "Without spin–orbit coupling, the gap in r²SCAN+rVV10 of a compound of Pb, Bi or Po can be far wider than the real one, as it is in PbTe and Bi₂Te₃.", "With spin–orbit coupling a gap in r²SCAN+rVV10 is usually too narrow, so it needn't be nearer the real one than the gap without."], "structure": {"cell": {"a": 5.892, "b": 12.486, "c": 4.178}, "sites": [["Pb", "4d", 0, 0.3328, 0], ["Sn", "2a", 0, 0, 0.0127], ["S", "2b", 0, 0.5, 0.4853], ["S", "4d", 0, 0.1616, 0.4789]], "relaxed_in": "r²SCAN+rVV10", "starting_structure": "a calculated one from the Alexandria database"}, "values": {"sites": {"Sn": {"isomer_shift_mm_per_s": 3.84, "quadrupole_splitting_mm_per_s": 0.07, "Vzz_1e21_V_per_m2": -0.79, "asymmetry": 0.86, "Vzz_axis": "along c"}}}, "ground_state": {"method": "r²SCAN+rVV10", "program": "dft", "energy_above_hull_meV_per_atom": 35, "magnetic_order": "none"}, "notes_on_the_results": {"notes": ["By Löwdin's projections, Sn's valence shell holds 1.89 s and 1.63 p electrons, of which the p orbital along the axis of Vzz holds 0.55 electrons, and the two across it 0.54 each on average. These counts move charge from anions to cations, so they compare only between sites with like neighbours, and to about 0.03 electron. In our tests an imbalance of under 0.2 electron followed the gradient poorly. In a few test crystals an s electron was worth about +3.6 mm/s of shift, and a p electron −0.4."]}, "run_times": {"this_property": ["r²SCAN+rVV10 single point with electric field gradients (6 atoms, 243 k-points): 24 s on 4 vCPUs (Intel Xeon).", "r²SCAN+rVV10 single point (6 atoms, 243 k-points): 29 s on 4 vCPUs (Intel Xeon).", "Together these used 3.5 vCPU-minutes."]}}